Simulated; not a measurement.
{"material": "Cu₃Au(111) on V₂C(110) (ζ-Fe₂N structure)", "family": "metal films on conducting carbides and nitrides", "design": {"metal": "Cu3Au(111)", "substrate": "V2C(110)"}, "interface": "Cu₃Au(111) on V₂C(110) (ζ-Fe₂N structure)", "metal_structure": "L1₂", "model": "A clean film on a clean face, at 0 K. It is strained to a common cell with at least six of its atoms to a layer, and never to a smaller one or a multiple of that, even where the two lattices match, so it usually meets the face at many different sites. The work of adhesion is the work to part them, or twice the metal's surface energy if that is less. The contact angle follows from it by the Young–Dupré equation.", "method": "r²SCAN+rVV10 with PAW at 450 eV, in the DFT code. The learned potential PET-MAD searched for the face's reconstruction and the film's placing, and DFT relaxed the lowest that it found, with the ceramic's lower half held and the film's outer layers rigid. There is no dipole correction. Each material's crystal and surface energy, and an insulator's band edges, were calculated once beforehand, and aren't among this design's timed runs.", "check_against_measurements": {"summary": "The work of adhesion was compared with published wetting, mostly read at second hand (Samsonov 1980, Xiao 1996, Nicholas 1998, Frage 2002, and others). Nearly all is of liquid drops, whose works were divided by 0.78, the median ratio of the liquids' measured tensions to the calculated surface energies. Only six pairs on these crystals were scored, too few for a verdict. Changes between Ag, Cu, Co and Ni on TiN were 0.89 J/m² off, against 1.68 for predicting none. The one change of substrate was 2.7 J/m² off, against a single doubtful angle for Co on ZrN, so the least change is supported only for a change of metal. On TiN and TiC, Ag, Cu, Co and Sn came out 0.5 to 1.2 J/m² too high. Pairs that reacted in the laboratory or were disputed were left out, though some are allowed here, such as Co on TiC. The angle was not scored, and the height is unchecked. Those six are all on the rock salt structure. Two that were found later, Cu on Mo₂C and Ag on Ti₂SnC, were missed by 0.1 and 0.2 J/m². The second was calculated to wet fully, so its value is just twice silver's surface energy. The other structures are unchecked, as are films of Sb, Bi and compounds.", "properties": {"work of adhesion": {"bar": "missed, with an error in a change of 1.30 J/m² where at most 0.45 was allowed, on 4 independent changes where 8 were needed", "least_change_taken_as_resolved": "1.5 J/m²"}}}, "warnings": ["The film is perfectly ordered, and none of its elements is let gather at a face. Its contact angle is only formal."], "work_of_adhesion_J_per_m2": 3.26, "work_to_part_J_per_m2": 3.27, "work_to_part_before_sides_relax_J_per_m2": 4.36, "work_to_part_by_PET_MAD_J_per_m2": 2.65, "given_back_as_sides_relax_J_per_m2": {"film": 0.84, "ceramic": 0.25}, "contact_angle_degrees": 0, "metal_surface_energy_J_per_m2": 1.63, "ceramic_surface_energy_mean_of_both_faces_J_per_m2": 3.64, "first_layer_above_highest_ceramic_atom_angstrom": 1.72, "first_layer_to_nearest_ceramic_atom": {"Au–V": {"least_angstrom": 2.46, "mean_angstrom": 2.64, "film_atoms": 6, "film_atoms_near_the_least": 6, "near_means_within_angstrom": 0.35}, "Au–C": {"least_angstrom": 2.65, "mean_angstrom": 3.26, "film_atoms": 6, "film_atoms_near_the_least": 1, "near_means_within_angstrom": 0.35}, "Cu–V": {"least_angstrom": 2.4, "mean_angstrom": 2.57, "film_atoms": 18, "film_atoms_near_the_least": 18, "near_means_within_angstrom": 0.35}, "Cu–C": {"least_angstrom": 1.98, "mean_angstrom": 2.93, "film_atoms": 18, "film_atoms_near_the_least": 6, "near_means_within_angstrom": 0.35}}, "in_the_top_angstrom_of_a_cell_of_the_bare_face": "4 V and 2 C", "area_angstrom2": 145.5, "film_principal_strains": [0.0673, -0.0497], "angle_as_laid_between_film_shortest_in_plane_bond_and_face_shortest_repeat_degrees": 0.0, "k_mesh": [5, 1, 1], "crystals": ["V₂C is indexed in Pbcn, with a = 4.503 Å, b = 5.727 Å, c = 4.994 Å, as DFT relaxed it. It started from the Crystallography Open Database's entry 1533881, which PET-MAD relaxed first.", "Cu₃Au is indexed in Pm-3m, with a = 3.716 Å, as DFT relaxed it. It started from the Crystallography Open Database's entry 9013496, which PET-MAD relaxed first."], "structure_relaxed_by_PET_MAD": {"cell_angstrom": [[0.0, 4.994, 0.0], [-29.142, 0.0, 0.0], [0.0, 0.0, 28.947]], "elements": ["V", "V", "V", "V", "V", "V", "V", "V", "V", "V", "V", "V", "V", "V", "V", "V", "C", "C", "C", "C", "C", "C", "C", "C", "C", "C", "C", "C", "C", "C", "C", "C", "V", "V", "V", "V", "V", "V", "V", "V", "V", "V", "V", "V", "V", "V", "V", "V", "V", "V", "V", "V", "V", "V", "V", "V", "V", "V", "V", "V", "V", "V", "V", "V", "C", "C", "C", "C", "C", "C", "C", "C", "C", "C", "C", "C", "C", "C", "C", "C", "V", "V", "V", "V", "V", "V", "V", "V", "V", "V", "V", "V", "V", "V", "V", "V", "V", "V", "V", "V", "V", "V", "V", "V", "V", "V", "V", "V", "V", "V", "V", "V", "C", "C", "C", "C", "C", "C", "C", "C", "C", "C", "C", "C", "C", "C", "C", "C", "V", "V", "V", "V", "V", "V", "V", "V", "V", "V", "V", "V", "V", "V", "V", "V", "Cu", "Cu", "Cu", "Cu", "Cu", "Cu", "Cu", "Cu", "Cu", "Cu", "Cu", "Cu", "Cu", "Cu", "Cu", "Cu", "Cu", "Cu", "Au", "Au", "Au", "Au", "Au", "Au", "Cu", "Cu", "Cu", "Cu", "Cu", "Cu", "Cu", "Cu", "Cu", "Cu", "Cu", "Cu", "Cu", "Cu", "Cu", "Cu", "Cu", "Cu", "Au", "Au", "Au", "Au", "Au", "Au", "Cu", "Cu", "Cu", "Cu", "Cu", "Cu", "Cu", "Cu", "Cu", "Cu", "Cu", "Cu", "Cu", "Cu", "Cu", "Cu", "Cu", "Cu", "Au", "Au", "Au", "Au", "Au", "Au", "Cu", "Cu", "Cu", "Cu", "Cu", "Cu", "Cu", "Cu", "Cu", "Cu", "Cu", "Cu", "Cu", "Cu", "Cu", "Cu", "Cu", "Cu", "Au", "Au", "Au", "Au", "Au", "Au"], "positions_angstrom": [[-3.346, 2.138, 5.5], [-10.632, 2.138, 5.5], [-17.918, 2.138, 5.5], [-25.203, 2.138, 5.5], [-6.988, 0.359, 5.5], [-14.273, 0.359, 5.5], [-21.559, 0.359, 5.5], [-28.844, 0.359, 5.5], [-4.463, 4.532, 6.363], [-11.749, 4.532, 6.363], [-19.034, 4.532, 6.363], [-26.32, 4.532, 6.363], [-0.82, 2.958, 6.362], [-8.106, 2.958, 6.362], [-15.392, 2.958, 6.362], [-22.677, 2.958, 6.362], [-6.268, 3.677, 5.989], [-13.554, 3.677, 5.989], [-20.84, 3.677, 5.989], [-28.125, 3.677, 5.989], [-2.626, 3.813, 5.989], [-9.911, 3.813, 5.989], [-17.197, 3.813, 5.989], [-24.483, 3.813, 5.989], [-0.141, 1.249, 7.144], [-7.427, 1.249, 7.144], [-14.712, 1.249, 7.144], [-21.998, 1.249, 7.144], [-3.784, 1.248, 7.144], [-11.07, 1.248, 7.144], [-18.355, 1.248, 7.144], [-25.641, 1.248, 7.144], [-1.968, 0.386, 7.074], [-9.254, 0.386, 7.074], [-16.54, 0.386, 7.074], [-23.825, 0.386, 7.074], [-5.611, 2.11, 7.074], [-12.897, 2.11, 7.074], [-20.182, 2.11, 7.074], [-27.468, 2.11, 7.074], [-3.015, 2.918, 7.968], [-10.301, 2.918, 7.968], [-17.586, 2.918, 7.968], [-24.872, 2.918, 7.968], [-6.658, 4.572, 7.967], [-13.944, 4.572, 7.967], [-21.229, 4.572, 7.967], [-28.515, 4.572, 7.967], [-0.512, 2.115, 8.883], [-7.798, 2.115, 8.883], [-15.084, 2.115, 8.883], [-22.369, 2.115, 8.883], [-4.155, 0.382, 8.883], [-11.441, 0.382, 8.883], [-18.726, 0.382, 8.883], [-26.012, 0.382, 8.883], [-1.57, 4.615, 9.702], [-8.856, 4.615, 9.702], [-16.142, 4.615, 9.702], [-23.427, 4.615, 9.702], [-5.213, 2.876, 9.702], [-12.499, 2.876, 9.702], [-19.784, 2.876, 9.702], [-27.07, 2.876, 9.702], [-7.048, 3.746, 9.756], [-14.334, 3.746, 9.756], [-21.62, 3.746, 9.756], [-28.905, 3.746, 9.756], [-3.406, 3.746, 9.756], [-10.691, 3.746, 9.756], [-17.977, 3.746, 9.756], [-25.262, 3.746, 9.756], [-0.917, 1.238, 10.654], [-8.192, 1.254, 10.652], [-15.478, 1.25, 10.655], [-22.77, 1.249, 10.659], [-4.558, 1.251, 10.66], [-11.84, 1.259, 10.651], [-19.126, 1.247, 10.651], [-26.411, 1.254, 10.656], [-6.386, 0.377, 10.689], [-13.668, 0.379, 10.687], [-20.961, 0.375, 10.693], [-28.24, 0.374, 10.689], [-2.748, 2.113, 10.689], [-10.021, 2.124, 10.681], [-17.31, 2.117, 10.688], [-24.597, 2.126, 10.688], [-3.807, 4.604, 11.539], [-11.073, 4.634, 11.524], [-18.368, 4.611, 11.537], [-25.648, 4.627, 11.544], [-0.16, 2.859, 11.533], [-7.432, 2.883, 11.557], [-14.724, 2.886, 11.551], [-22.016, 2.881, 11.559], [-5.043, 2.075, 12.445], [-12.287, 2.147, 12.405], [-19.602, 2.092, 12.415], [-26.862, 2.137, 12.414], [-1.378, 0.326, 12.402], [-8.622, 0.392, 12.414], [-15.92, 0.389, 12.426], [-23.228, 0.401, 12.429], [-6.063, 4.615, 13.33], [-13.338, 4.647, 13.352], [-20.629, 4.597, 13.33], [-27.946, 4.629, 13.298], [-2.429, 2.822, 13.32], [-9.682, 2.908, 13.283], [-16.973, 2.875, 13.318], [-24.289, 2.912, 13.342], [-4.26, 3.713, 13.278], [-11.52, 3.791, 13.262], [-18.816, 3.718, 13.278], [-26.124, 3.789, 13.308], [-0.608, 3.697, 13.3], [-7.876, 3.757, 13.339], [-15.166, 3.766, 13.336], [-22.461, 3.74, 13.329], [-5.427, 1.224, 14.352], [-12.672, 1.3, 14.26], [-19.991, 1.2, 14.265], [-27.323, 1.244, 14.246], [-1.792, 1.172, 14.222], [-9.056, 1.305, 14.212], [-16.336, 1.284, 14.266], [-23.664, 1.312, 14.263], [-3.617, 0.356, 14.225], [-10.872, 0.433, 14.222], [-18.137, 0.352, 14.239], [-25.496, 0.433, 14.306], [-7.221, 2.154, 14.417], [-14.507, 2.12, 14.222], [-21.794, 2.123, 14.417], [-29.132, 2.06, 14.271], [-1.117, 4.526, 15.0], [-8.418, 4.688, 14.996], [-15.634, 4.687, 15.021], [-22.932, 4.705, 14.959], [-4.537, 2.811, 14.982], [-11.9, 2.928, 14.943], [-19.124, 2.753, 14.952], [-26.671, 2.909, 14.95], [-20.03, 7.374, 17.224], [-44.423, 4.565, 17.422], [-29.133, 7.839, 16.764], [-24.699, 4.64, 16.91], [-38.786, 7.266, 15.912], [-34.892, 4.932, 15.924], [-22.205, 6.085, 17.082], [-46.658, 3.659, 16.702], [-31.334, 6.952, 16.025], [-26.997, 3.867, 17.226], [-42.33, 5.604, 16.06], [-36.926, 3.608, 17.104], [-20.21, 5.019, 15.971], [-44.473, 7.097, 16.69], [-29.681, 5.449, 17.261], [-24.285, 7.213, 15.992], [-39.625, 4.521, 16.756], [-34.638, 7.885, 17.324], [-22.251, 3.571, 17.104], [-46.906, 6.125, 16.907], [-32.313, 4.321, 16.829], [-26.726, 6.326, 17.024], [-42.137, 3.266, 17.141], [-36.803, 6.128, 17.137], [-21.384, 4.98, 19.173], [-45.648, 7.679, 18.936], [-31.157, 4.933, 19.208], [-26.229, 7.54, 19.221], [-40.89, 4.945, 19.012], [-36.056, 7.339, 19.305], [-23.792, 3.762, 19.205], [-18.952, 6.333, 19.233], [-33.362, 3.717, 19.242], [-28.491, 6.332, 19.196], [-43.19, 3.766, 19.383], [-38.497, 6.212, 19.112], [-21.437, 7.487, 19.292], [-45.811, 5.218, 19.271], [-31.043, 7.409, 18.601], [-26.221, 5.045, 19.246], [-40.818, 7.451, 19.178], [-35.835, 4.837, 19.112], [-23.857, 6.262, 19.064], [-18.959, 3.838, 19.074], [-33.482, 6.221, 18.963], [-28.747, 3.825, 19.157], [-43.243, 6.263, 19.028], [-38.482, 3.723, 19.115], [-22.928, 7.497, 21.301], [-47.213, 5.0, 21.301], [-32.642, 7.497, 21.301], [-27.785, 5.0, 21.301], [-42.356, 7.497, 21.301], [-37.499, 5.0, 21.301], [-20.499, 3.752, 21.301], [-44.785, 6.249, 21.301], [-30.214, 3.752, 21.301], [-25.356, 6.249, 21.301], [-39.928, 3.752, 21.301], [-35.071, 6.249, 21.301], [-22.928, 5.0, 21.301], [-47.213, 7.497, 21.301], [-32.642, 5.0, 21.301], [-27.785, 7.497, 21.301], [-42.356, 5.0, 21.301], [-37.499, 7.497, 21.301], [-20.499, 6.249, 21.301], [-44.785, 3.752, 21.301], [-30.214, 6.249, 21.301], [-25.356, 3.752, 21.301], [-39.928, 6.249, 21.301], [-35.071, 3.752, 21.301], [-19.69, 7.497, 23.447], [-43.975, 5.0, 23.447], [-29.404, 7.497, 23.447], [-24.547, 5.0, 23.447], [-39.118, 7.497, 23.447], [-34.261, 5.0, 23.447], [-22.118, 6.249, 23.447], [-46.404, 3.752, 23.447], [-31.833, 6.249, 23.447], [-26.976, 3.752, 23.447], [-41.547, 6.249, 23.447], [-36.69, 3.752, 23.447], [-19.69, 5.0, 23.447], [-43.975, 7.497, 23.447], [-29.404, 5.0, 23.447], [-24.547, 7.497, 23.447], [-39.118, 5.0, 23.447], [-34.261, 7.497, 23.447], [-22.118, 3.752, 23.447], [-46.404, 6.249, 23.447], [-31.833, 3.752, 23.447], [-26.976, 6.249, 23.447], [-41.547, 3.752, 23.447], [-36.69, 6.249, 23.447]]}, "structure_relaxed_by_DFT": {"cell_angstrom": [[0.0, 4.994, 0.0], [-29.142, 0.0, 0.0], [0.0, 0.0, 28.947]], "elements": ["V", "V", "V", "V", "V", "V", "V", "V", "V", "V", "V", "V", "V", "V", "V", "V", "C", "C", "C", "C", "C", "C", "C", "C", "C", "C", "C", "C", "C", "C", "C", "C", "V", "V", "V", "V", "V", "V", "V", "V", "V", "V", "V", "V", "V", "V", "V", "V", "V", "V", "V", "V", "V", "V", "V", "V", "V", "V", "V", "V", "V", "V", "V", "V", "C", "C", "C", "C", "C", "C", "C", "C", "C", "C", "C", "C", "C", "C", "C", "C", "V", "V", "V", "V", "V", "V", "V", "V", "V", "V", "V", "V", "V", "V", "V", "V", "V", "V", "V", "V", "V", "V", "V", "V", "V", "V", "V", "V", "V", "V", "V", "V", "C", "C", "C", "C", "C", "C", "C", "C", "C", "C", "C", "C", "C", "C", "C", "C", "V", "V", "V", "V", "V", "V", "V", "V", "V", "V", "V", "V", "V", "V", "V", "V", "Cu", "Cu", "Cu", "Cu", "Cu", "Cu", "Cu", "Cu", "Cu", "Cu", "Cu", "Cu", "Cu", "Cu", "Cu", "Cu", "Cu", "Cu", "Au", "Au", "Au", "Au", "Au", "Au", "Cu", "Cu", "Cu", "Cu", "Cu", "Cu", "Cu", "Cu", "Cu", "Cu", "Cu", "Cu", "Cu", "Cu", "Cu", "Cu", "Cu", "Cu", "Au", "Au", "Au", "Au", "Au", "Au", "Cu", "Cu", "Cu", "Cu", "Cu", "Cu", "Cu", "Cu", "Cu", "Cu", "Cu", "Cu", "Cu", "Cu", "Cu", "Cu", "Cu", "Cu", "Au", "Au", "Au", "Au", "Au", "Au", "Cu", "Cu", "Cu", "Cu", "Cu", "Cu", "Cu", "Cu", "Cu", "Cu", "Cu", "Cu", "Cu", "Cu", "Cu", "Cu", "Cu", "Cu", "Au", "Au", "Au", "Au", "Au", "Au"], "positions_angstrom": [[-3.346, 2.138, 5.5], [-10.632, 2.138, 5.5], [-17.918, 2.138, 5.5], [-25.203, 2.138, 5.5], [-6.988, 0.359, 5.5], [-14.273, 0.359, 5.5], [-21.559, 0.359, 5.5], [-28.844, 0.359, 5.5], [-4.463, 4.532, 6.363], [-11.749, 4.532, 6.363], [-19.034, 4.532, 6.363], [-26.32, 4.532, 6.363], [-0.82, 2.958, 6.362], [-8.106, 2.958, 6.362], [-15.392, 2.958, 6.362], [-22.677, 2.958, 6.362], [-6.268, 3.677, 5.989], [-13.554, 3.677, 5.989], [-20.84, 3.677, 5.989], [-28.125, 3.677, 5.989], [-2.626, 3.813, 5.989], [-9.911, 3.813, 5.989], [-17.197, 3.813, 5.989], [-24.483, 3.813, 5.989], [-0.141, 1.249, 7.144], [-7.427, 1.249, 7.144], [-14.712, 1.249, 7.144], [-21.998, 1.249, 7.144], [-3.784, 1.248, 7.144], [-11.07, 1.248, 7.144], [-18.355, 1.248, 7.144], [-25.641, 1.248, 7.144], [-1.968, 0.386, 7.074], [-9.254, 0.386, 7.074], [-16.54, 0.386, 7.074], [-23.825, 0.386, 7.074], [-5.611, 2.11, 7.074], [-12.897, 2.11, 7.074], [-20.182, 2.11, 7.074], [-27.468, 2.11, 7.074], [-3.015, 2.918, 7.968], [-10.301, 2.918, 7.968], [-17.586, 2.918, 7.968], [-24.872, 2.918, 7.968], [-6.658, 4.572, 7.967], [-13.944, 4.572, 7.967], [-21.229, 4.572, 7.967], [-28.515, 4.572, 7.967], [-0.512, 2.115, 8.883], [-7.798, 2.115, 8.883], [-15.084, 2.115, 8.883], [-22.369, 2.115, 8.883], [-4.155, 0.382, 8.883], [-11.441, 0.382, 8.883], [-18.726, 0.382, 8.883], [-26.012, 0.382, 8.883], [-1.57, 4.615, 9.702], [-8.856, 4.615, 9.702], [-16.142, 4.615, 9.702], [-23.427, 4.615, 9.702], [-5.213, 2.876, 9.702], [-12.499, 2.876, 9.702], [-19.784, 2.876, 9.702], [-27.07, 2.876, 9.702], [-7.048, 3.746, 9.756], [-14.334, 3.746, 9.756], [-21.62, 3.746, 9.756], [-28.905, 3.746, 9.756], [-3.406, 3.746, 9.756], [-10.691, 3.746, 9.756], [-17.977, 3.746, 9.756], [-25.262, 3.746, 9.756], [-0.904, 1.229, 10.65], [-8.179, 1.244, 10.646], [-15.471, 1.242, 10.652], [-22.756, 1.242, 10.649], [-4.544, 1.257, 10.654], [-11.83, 1.268, 10.644], [-19.112, 1.254, 10.648], [-26.402, 1.27, 10.649], [-6.367, 0.372, 10.688], [-13.657, 0.378, 10.699], [-20.94, 0.374, 10.692], [-28.225, 0.373, 10.698], [-2.729, 2.116, 10.695], [-10.005, 2.126, 10.69], [-17.297, 2.121, 10.695], [-24.582, 2.13, 10.701], [-3.795, 4.61, 11.529], [-11.061, 4.647, 11.513], [-18.355, 4.617, 11.53], [-25.646, 4.646, 11.526], [-0.148, 2.851, 11.528], [-7.415, 2.868, 11.543], [-14.72, 2.875, 11.537], [-21.999, 2.871, 11.542], [-5.041, 2.08, 12.426], [-12.287, 2.166, 12.386], [-19.61, 2.12, 12.395], [-26.873, 2.176, 12.393], [-1.374, 0.31, 12.391], [-8.622, 0.364, 12.398], [-15.934, 0.368, 12.405], [-23.225, 0.384, 12.405], [-6.05, 4.616, 13.281], [-13.328, 4.679, 13.289], [-20.632, 4.627, 13.266], [-27.942, 4.68, 13.272], [-2.413, 2.793, 13.273], [-9.681, 2.871, 13.225], [-16.974, 2.84, 13.324], [-24.284, 2.889, 13.259], [-4.25, 3.709, 13.264], [-11.513, 3.8, 13.244], [-18.824, 3.728, 13.27], [-26.117, 3.817, 13.269], [-0.593, 3.688, 13.287], [-7.878, 3.74, 13.312], [-15.163, 3.754, 13.301], [-22.465, 3.736, 13.296], [-5.407, 1.226, 14.311], [-12.648, 1.316, 14.254], [-19.969, 1.224, 14.219], [-27.283, 1.297, 14.25], [-1.766, 1.168, 14.206], [-9.035, 1.279, 14.195], [-16.3, 1.256, 14.277], [-23.647, 1.306, 14.228], [-3.602, 0.345, 14.206], [-10.875, 0.435, 14.197], [-18.118, 0.344, 14.222], [-25.504, 0.437, 14.275], [-7.232, 2.159, 14.363], [-14.499, 2.119, 14.172], [-21.816, 2.15, 14.389], [-29.124, 2.077, 14.286], [-1.074, 4.518, 14.984], [-8.389, 4.65, 14.981], [-15.58, 4.648, 14.996], [-22.938, 4.678, 14.938], [-4.576, 2.835, 14.974], [-11.885, 2.965, 14.941], [-19.189, 2.804, 14.95], [-26.601, 2.986, 14.943], [-20.058, 7.288, 17.209], [-44.46, 4.589, 17.378], [-29.21, 7.818, 16.749], [-24.782, 4.58, 16.809], [-38.754, 7.273, 15.851], [-34.879, 4.989, 15.875], [-22.247, 6.08, 17.022], [-46.61, 3.628, 16.595], [-31.372, 6.933, 15.982], [-27.06, 3.732, 17.208], [-42.318, 5.622, 16.031], [-36.902, 3.635, 17.073], [-20.291, 5.094, 15.876], [-44.491, 7.095, 16.616], [-29.721, 5.433, 17.229], [-24.292, 7.177, 15.941], [-39.654, 4.501, 16.694], [-34.636, 7.967, 17.289], [-22.237, 3.563, 17.048], [-46.941, 6.09, 16.874], [-32.309, 4.334, 16.788], [-26.909, 6.191, 16.871], [-42.207, 3.294, 17.077], [-36.781, 6.161, 17.081], [-21.371, 4.98, 19.08], [-45.655, 7.661, 18.863], [-31.188, 4.945, 19.141], [-26.219, 7.472, 19.107], [-40.909, 4.934, 18.94], [-36.071, 7.37, 19.233], [-23.832, 3.723, 19.089], [-18.96, 6.3, 19.176], [-33.375, 3.739, 19.182], [-28.501, 6.342, 19.109], [-43.216, 3.761, 19.307], [-38.503, 6.211, 19.018], [-21.468, 7.486, 19.229], [-45.827, 5.202, 19.203], [-31.074, 7.425, 18.574], [-26.239, 5.006, 19.123], [-40.845, 7.446, 19.08], [-35.865, 4.868, 19.056], [-23.875, 6.22, 18.978], [-18.954, 3.807, 18.972], [-33.517, 6.241, 18.887], [-28.778, 3.833, 19.107], [-43.253, 6.259, 18.941], [-38.513, 3.72, 19.022], [-22.948, 7.494, 21.204], [-47.233, 4.997, 21.204], [-32.662, 7.494, 21.204], [-27.805, 4.997, 21.204], [-42.376, 7.494, 21.204], [-37.519, 4.997, 21.204], [-20.519, 3.748, 21.204], [-44.805, 6.245, 21.204], [-30.233, 3.748, 21.204], [-25.376, 6.245, 21.204], [-39.948, 3.748, 21.204], [-35.09, 6.245, 21.204], [-22.948, 4.997, 21.204], [-47.233, 7.494, 21.204], [-32.662, 4.997, 21.204], [-27.805, 7.494, 21.204], [-42.376, 4.997, 21.204], [-37.519, 7.494, 21.204], [-20.519, 6.245, 21.204], [-44.805, 3.748, 21.204], [-30.233, 6.245, 21.204], [-25.376, 3.748, 21.204], [-39.948, 6.245, 21.204], [-35.09, 3.748, 21.204], [-19.71, 7.494, 23.35], [-43.995, 4.997, 23.35], [-29.424, 7.494, 23.35], [-24.567, 4.997, 23.35], [-39.138, 7.494, 23.35], [-34.281, 4.997, 23.35], [-22.138, 6.245, 23.35], [-46.424, 3.748, 23.35], [-31.852, 6.245, 23.35], [-26.995, 3.748, 23.35], [-41.567, 6.245, 23.35], [-36.71, 3.748, 23.35], [-19.71, 4.997, 23.35], [-43.995, 7.494, 23.35], [-29.424, 4.997, 23.35], [-24.567, 7.494, 23.35], [-39.138, 4.997, 23.35], [-34.281, 7.494, 23.35], [-22.138, 3.748, 23.35], [-46.424, 6.245, 23.35], [-31.852, 3.748, 23.35], [-26.995, 6.245, 23.35], [-41.567, 3.748, 23.35], [-36.71, 6.245, 23.35]]}, "work_of_adhesion_is_capped": "The calculated work to part is larger than the metal's own work of cohesion, so the work of adhesion is the latter. The work to part is the interface's, and a margin of under about 0.1 J/m² doesn't settle which would break first.", "run_times": ["search of a film's placings with PET-MAD (240 atoms): 357 s on 16 vCPUs (AMD EPYC).", "r²SCAN+rVV10 relaxation of a slab (240 atoms): 1,512 s on 60 vCPUs (AMD EPYC).", "r²SCAN+rVV10 relaxation of a slab, 5 runs (96 to 144 atoms): 110 to 2,634 s each on 16 vCPUs (AMD EPYC, Intel Xeon)."]}